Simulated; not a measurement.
{"formula": "BaO2", "space_group": "P2_1/c", "property": "band gap", "method": {"name": "HSE06, without phonons or spin–orbit coupling, but for the values that name the coupling", "program": "dft", "known_error": "In our tests on crystals other than halides to which it gave 4 to 6 eV, HSE06 missed 14 measured band gaps by 0.4 eV on average, nearly always too narrow, and 28 edges of absorption by as much, either way."}, "notes": ["Coordinates of k are in the reciprocal axes of the conventional cell.", "The remaining notes are on the crystal's structure and ground state.", "A real form can lie above another if it is made at high pressure or temperature. DFT can also misrank two forms, as r²SCAN puts rutile above anatase, and hcp Co above bcc."], "structure": {"cell": {"a": 7.856, "b": 7.667, "c": 8.133, "beta": 120.23}, "sites": [["Ba", "4e", 0.0042, 0.1425, 0.1869], ["Ba", "4e", 0.4595, 0.5062, 0.2303], ["O", "4e", 0.2255, 0.692, 0.6939], ["O", "4e", 0.2379, 0.2086, 0.0363], ["O", "4e", 0.2779, 0.1114, 0.9017], ["O", "4e", 0.2784, 0.611, 0.8789]], "relaxed_in": "r²SCAN", "starting_structure": "a calculated one from the Materials Project"}, "values": {"band_gap_eV": 4.41, "gap_type": "indirect", "valence_top_at": "Γ", "conduction_bottom_at": "zone-boundary point k = (0.5, 0, 0)", "least_direct_gap_eV": 4.44, "least_direct_gap_at": "Γ", "band_gap_with_spin_orbit_eV": 4.41}, "ground_state": {"method": "r²SCAN", "program": "dft", "energy_above_hull_meV_per_atom": 73, "band_gap_eV": 3.17, "magnetic_order": "none"}, "notes_on_the_results": {"notes": ["Spin–orbit coupling doesn't change the gap in r²SCAN on this structure, and so is taken not to change HSE06's.", "The remaining notes are on the crystal's structure and ground state.", "The crystal lies 73 meV per atom above another structure of this formula, a measured one (COD 9013413) in space group I4/mmm."]}, "run_times": {"this_property": ["HSE06 single point with band energies (24 atoms, 20 k-points, bands at 7 k-points): 21 s on 16 vCPUs (AMD EPYC).", "r²SCAN+SOC single point with band energies (24 atoms, 3×3×3 k-mesh, with a search for the band edges over many further k-points): 24 s on 16 vCPUs (AMD EPYC).", "Together these used 12 vCPU-minutes.", "Of these, the runs added for a study of the band edges with spin–orbit coupling (methods run: r²SCAN+SOC) used 6.4 vCPU-minutes.", "A calculation may also rest on runs that weren't added for it."]}}